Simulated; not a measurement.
{"formula": "C12H16BrFN2Pd", "space_group": "P-1", "property": "Bader charges", "method": {"name": "r²SCAN+rVV10, with Bader's analysis of the density", "program": "our DFT code", "known_error": "In our tests on over 100 crystals, our DFT code's and VASP's mean charges of an element differed by 0.01 e in the median, and by about 0.3 e at most, in perchlorates, where our DFT code's match a calculation with all the electrons."}, "notes": ["Sites are numbered by element in the order of the structure's list, and are given only where an element's atoms differ by 0.05 e or more.", "A Bader charge is not an oxidation state: in a salt it's usually smaller, and in an alloy it also counts how the atoms share the space.", "Our own script averages the atoms' charges, and gives any maximum of the density on a bond between two like atoms of a non-metal or metalloid to those atoms.", "The remaining notes are on the crystal's structure and ground state.", "In a crystal of molecules, the gap in r²SCAN+rVV10 was typically 35 to 45% narrower than by G₀W₀ in our tests."], "values": {"mean_charges_e": {"N": -1.31, "H": 0.09, "Pd": 0.55, "C": 0.16, "Br": -0.59, "F": -0.7}, "charges_of_unlike_sites_e": {"N1": -1.52, "N2": -1.09, "H1": 0.02, "H2": 0.02, "H3": 0.08, "H4": 0.43, "H5": 0.07, "H6": 0.04, "H7": 0.05, "H8": 0.01, "H9": 0.03, "H10": 0.05, "H11": 0.02, "H12": 0.44, "H13": 0.04, "H14": 0.06, "H15": 0.03, "H16": 0.05, "C1": -0.11, "C2": 0.97, "C3": -0.01, "C4": -0.04, "C5": -0.01, "C6": 0.0, "C7": -0.02, "C8": 0.42, "C9": 0.44, "C10": 0.32, "C11": -0.01, "C12": -0.02}, "mean_basin_volumes_Å3": {"N": 14.6, "H": 6.4, "Pd": 22.1, "C": 10.0, "Br": 38.7, "F": 16.7}}, "structure": {"cell": {"a": 5.184, "b": 9.992, "c": 13.522, "alpha": 81.05, "beta": 81.4, "gamma": 75.94}, "sites": [["N", "2i", 0.1506, 0.3491, 0.3414], ["N", "2i", 0.2749, 0.3346, 0.9558], ["H", "2i", 0.0729, 0.7295, 0.4772], ["H", "2i", 0.0477, 0.1193, 0.4611], ["H", "2i", 0.093, 0.0732, 0.2178], ["H", "2i", 0.1272, 0.3545, 0.0145], ["H", "2i", 0.1968, 0.9483, 0.906], ["H", "2i", 0.2085, 0.1449, 0.5616], ["H", "2i", 0.2567, 0.6325, 0.3024], ["H", "2i", 0.2155, 0.4528, 0.5], ["H", "2i", 0.2906, 0.1234, 0.0159], ["H", "2i", 0.3279, 0.7845, 0.6722], ["H", "2i", 0.3657, 0.8975, 0.558], ["H", "2i", 0.4402, 0.3579, 0.9753], ["H", "2i", 0.4671, 0.0947, 0.3387], ["H", "2i", 0.4665, 0.8482, 0.0868], ["H", "2i", 0.4756, 0.5752, 0.5796], ["H", "2i", 0.4867, 0.3192, 0.5382], ["Pd", "2i", 0.1211, 0.4631, 0.8331], ["C", "2i", 0.0195, 0.291, 0.8108], ["C", "2i", 0.0467, 0.4228, 0.2764], ["C", "2i", 0.0619, 0.9724, 0.2089], ["C", "2i", 0.1012, 0.0411, 0.8602], ["C", "2i", 0.1062, 0.1965, 0.4965], ["C", "2i", 0.151, 0.7218, 0.2564], ["C", "2i", 0.1429, 0.1704, 0.8707], ["C", "2i", 0.1855, 0.8526, 0.2648], ["C", "2i", 0.295, 0.27, 0.4227], ["C", "2i", 0.3234, 0.1857, 0.9429], ["C", "2i", 0.3866, 0.374, 0.4733], ["C", "2i", 0.467, 0.8358, 0.6207], ["Br", "2i", 0.2905, 0.6615, 0.8781], ["F", "2i", 0.3482, 0.8635, 0.3321]], "relaxed_in": "r²SCAN+rVV10", "starting_structure": "a measured one from the Crystallography Open Database"}, "ground_state": {"method": "r²SCAN+rVV10", "program": "our DFT code", "energy_above_hull_meV_per_atom": 213, "magnetic_order": "none"}, "notes_on_the_results": {"notes": ["The remaining notes are on the crystal's structure and ground state.", "Its volume ends 5% smaller than in the measured structure from which it began. The calculation leaves out thermal and zero-point expansion."]}, "run_times": {"this_property": ["Our DFT code, r²SCAN+rVV10 single point with Bader charges (66 atoms, 64 k-points): 27 s on 16 vCPUs (AMD EPYC)."]}}